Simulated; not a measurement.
{"formula": "BaCO3", "space_group": "Pmmn", "property": "point defect", "of": {"defect": "interstitial H"}, "method": {"name": "HSE06 supercell at one k-point, with the atoms held where r²SCAN left them after a search in PBEsol, and corrected for its size", "program": "VASP 6.6.1, with our DFT code for the band gap and the permittivities, and pydefect 0.10.1 for the correction", "known_error": "Hydrogen's levels were 0.09 eV from measured ones on average in eight semiconductors, though in wide gaps it came out deep where a shallow state is also seen."}, "notes": ["Charges from +1 to −1 were calculated, in a supercell of 80 atoms whose images lie 10.8 Å apart. There, at one mean-value k-point, away from Γ, VASP relaxed twelve defect structures with PBEsol, and then, with r²SCAN, the best at each charge that the defect held. A relaxation stops, often at its first step in the second functional, once it is predicted to gain under 4 meV more in the first or 8 meV in the second, and that gain is counted. One that runs out of steps may have up to 50 meV left. The size correction (after Kumagai and Oba) uses a static permittivity of 10.7 to 15.8 by axis.", "Only its likeliest places were calculated, so a lower one may have been missed. Only the nearest neighbours are listed, so longer bonds may be left out.", "The remaining notes are on the crystal's structure and ground state.", "The gap in r²SCAN is typically 20 to 30% too narrow, by our tests."], "caution": "Some of these results are doubtful; see the notes after them.", "structure": {"origin_choice": 2, "cell": {"a": 5.188, "b": 5.539, "c": 4.627}, "sites": [["Ba", "2a", 0.25, 0.25, 0.1226], ["C", "2b", 0.25, 0.75, 0.4952], ["O", "2b", 0.25, 0.75, 0.216], ["O", "4e", 0.25, 0.5486, 0.6342]], "relaxed_in": "r²SCAN", "starting_structure": "a calculated one from the Materials Cloud three-dimensional crystals database, as copied in the data set Massive Atomic Diversity"}, "values": {"host_band_gap_eV": 6.47, "stable_charges": [1, -1], "transition_levels": [{"charges": "+1/-1", "above_valence_band_eV": 3.52, "below_conduction_band_eV": 2.96}]}, "ground_state": {"method": "r²SCAN", "program": "our DFT code", "energy_above_hull_meV_per_atom": 47, "magnetic_order": "none"}, "notes_on_the_results": {"notes": ["VASP then ran HSE06 on three of the defect's structures and on the perfect cell, with the atoms held. Those are the states that were stable in r²SCAN or might become so, and the hybrid hasn't tested any other charge. The valence-band top is the perfect cell's highest level, moved by r²SCAN's step from its k-point to the true top, and the gap of 6.5 eV is HSE06's by our DFT code.", "As the Fermi level rises through the gap, the defect's charge goes from +1 to −1. (+1/−1) lies 3.52 eV above the valence-band top and 2.96 eV below the conduction-band bottom. It takes more than one electron at once (negative U), and there the charge 0 lies 1.41 eV higher.", "Counting from the valence-band top, the study from r²SCAN's energies, in the same gap, has (+1/−1) at 3.43 eV.", "At a charge of +1, it has 1 O at 1.01 Å. At a charge of −1, it has 1 C at 1.11 Å.", "HSE06 often makes so wide a gap too narrow, by a few tenths of an eV or, in the widest, by over 2 eV, so levels may lie further from one edge or both than is given, and one just inside the true gap may be missed.", "The remaining notes are on the crystal's structure and ground state.", "The crystal lies 47 meV per atom above another structure of this formula, a measured one (COD 9013804) in space group Pnma."]}, "run_times": {"this_property": ["Our DFT code, r²SCAN single point (10 atoms, 72 k-points): 6 s on 4 vCPUs (AMD EPYC).", "Our DFT code, HSE06 single point with band energies (10 atoms, 36 k-points, bands at 4 k-points): 25 s on 16 vCPUs (AMD EPYC).", "Our DFT code, r²SCAN single point with band energies (10 atoms, 192 k-points, bands at 4 k-points): 10 s on 4 vCPUs (AMD EPYC).", "Our DFT code, r²SCAN DFPT Γ-point phonons, permittivity and Born charges with their ground state (10 atoms, 72 k-points, further k-points of its own for the field's response): 20 s on 16 vCPUs (AMD EPYC).", "pydefect, finite-size charge corrections, 15 runs: 2 to 3 s each on 4 vCPUs (AMD EPYC), summing to 36 s.", "Its runs, timed or not, include those on the perfect crystal, and the semilocal search for the defect's structures."]}}